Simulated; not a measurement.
{"formula": "RbMgCoCl5", "space_group": "C2/c", "property": "effective masses", "method": {"name": "r²SCAN+U+rVV10 without spin–orbit coupling or phonons, as the bare bands' conductivity masses, averaged over each edge's carriers at 300 K", "program": "The DFT code and BoltzTraP2 26.3.1"}, "notes": ["A carrier's mass is the harmonic mean over directions.", "The distance to the next band is the least at one k-point, among the states within 0.1 eV of the edge.", "The moments are held in their order, which a real crystal may have lost at 300 K. Another order, even of nearly the same energy, can halve or double a heavy mass.", "Values are capped at 50 mₑ. A heavier mass is only rough, and the interpolation's noise can make it far too light.", "These masses can depend strongly on the U, and with the same U two codes differed by a quarter in one of our tests. Real carriers in such a crystal may hop as small polarons, which are left out.", "The remaining notes are on the crystal's structure and ground state.", "In our tests on five chlorides and bromides, the gap in r²SCAN with a U was up to 1.5 eV too narrow.", "r²SCAN+U+rVV10 can choose the wrong magnetic order, or give one to a crystal that really has none."], "caution": "Some of these results are doubtful; see the notes after them.", "values": {"electron_mass_mₑ": "over 50", "electron_masses_by_direction_mₑ": {"at 8° from c": "over 50", "at 8° from the normal to the bc plane": "over 50", "along b": "over 50"}, "electron_density_of_states_mass_mₑ": 25, "effective_density_of_conduction_states_at_300_K_per_cm3": 3.2e+21, "distance_to_the_next_conduction_band_of_its_spin_eV": 0.0, "hole_mass_mₑ": 15, "hole_masses_by_direction_mₑ": {"at 4° from a": 12, "along b": 14, "at 4° from the normal to the ab plane": 22}, "hole_density_of_states_mass_mₑ": 11, "effective_density_of_valence_states_at_300_K_per_cm3": 9.5e+20, "distance_to_the_next_valence_band_of_its_spin_eV": 0.0}, "structure": {"cell": {"a": 8.58, "b": 11.482, "c": 9.053, "beta": 111.41}, "sites": [["Rb", "4e", 0, 0.3457, 0.25], ["Mg", "4a", 0, 0, 0], ["Co", "4e", 0, 0.6883, 0.25], ["Cl", "4e", 0, 0.0676, 0.25], ["Cl", "8f", 0.1094, 0.2002, 0.6039], ["Cl", "8f", 0.1931, 0.4235, 0.9401]], "relaxed_in": "r²SCAN+U+rVV10 (U = 2.3 eV on Co)", "starting_structure": "a calculated one from the Alexandria database"}, "ground_state": {"method": "r²SCAN+U+rVV10", "program": "dft", "energy_above_hull_meV_per_atom": 44, "magnetic_order": "antiferromagnetic"}, "notes_on_the_results": {"notes": ["Electrons: 56 mₑ at 8° from c, 120 at 8° from the normal to the bc plane and 150 along b, with a harmonic mean of 91. Their density-of-states mass, with all bands and valleys, is 25.2 mₑ. At the edge's own wavevector, the next band of its spin lies 0.03 eV higher. Among the states within 0.1 eV of the edge, that vertical distance falls to zero.", "The magnetic cell is twice as large as the crystal's primitive cell. That folds the bands, so the next band can be the same one, brought from another wavevector."], "on_the_method": {"known_error": "We have no test on magnets or on bands as narrow as its electrons' and holes', whose masses depend strongly on the functional and the U, and whose real carriers often hop as small polarons."}}, "run_times": {"this_property": ["r²SCAN+U+rVV10 single point with band energies, 7 runs (32 atoms, 48 k-points, spin-polarised): from 19 s (bands at 9 k-points) to 3.4 min (bands at 185 k-points) on 16 vCPUs, summing to 12 min.", "BoltzTraP2, band interpolation and Boltzmann transport (32 atoms, 32 bands, 184 irreducible k-points): 6 s on 4 vCPUs (Intel Xeon).", "Together these used 3.1 vCPU-hours."]}}